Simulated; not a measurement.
{"material": "amorphous SiO₂/largely crystalline HfO₂ with an oxide layer of 75% Y and 25% Rb", "family": "dipole layers between amorphous silica and largely crystalline hafnia", "design": {"dopant": "Y", "codopant": "Rb", "share": 25}, "added_cations_1e14_per_cm2": {"Rb": 1.81, "Y": 5.44}, "method": "Learned potentials made this structure. NEP89 quenched the two films, and PET-MAD relaxed them, and then, with every mass set to 25 u, melted the middle of the stack at 5000 K, held it at 3200 K for 4.5 ps, cooled it to 1400 K in 9 ps and then to 100 K, and relaxed it. r²SCAN at 500 eV (PAW, Γ point, dipole correction) then relaxed it for up to 12 steps, towards 0.12 eV/Å. Atoms tagged 0 stayed where the potentials put them, and those tagged 2 moved as one body. The undoped stacks' and crystalline oxides' values were calculated beforehand in the DFT code, with the same PAW files. A threshold shift is the vacuum step of a blank, which is the same stack with a layer of HfO₂, less this stack's.", "check_against_measurements": "This method missed its check: for six elements, differences between mean shifts were 0.32 V off, where 0.25 was allowed and predicting no change gives 0.44. That supports a large change's direction, and not its size. The other quantities are unchecked. No measured shift was compared for Rb. Measured with Y alone, in other stacks: −0.14 V for 0.1 nm of its oxide, and −0.22 V for 0.7 nm (Zheng et al., IEEE Transactions on Electron Devices, 2022).", "limits": "There is no silicon channel, gate metal or fixed charge, and the layer was put at the interface by hand. The potentials have no explicit long-range electrostatics. PET-MAD's energies favour large dipoles more than r²SCAN's do, so it probably exaggerates differences between layers. The slab's free faces can set its gap. The melt's height is fixed by an assumed volume for each oxide, which the added thickness mostly repeats.", "note": "This is one small glass. Its step scatters from glass to glass by 0.6 to 1.2 V, depending on the layer, so only the mean of many is a prediction. A state's shares are as the DFT code divides it among the atoms, and another division would give other shares.", "zero_of_the_shifts": "The blank only adds HfO₂ to HfO₂, which should shift nothing, yet its vacuum step lies 0.26 ± 0.05 V from that of the stack with no layer, for an unknown cause. So the zero of these shifts is unsure by about that much, and those from the blank were mostly more negative than the measured ones.", "threshold_shift_of_all_cells_V": {"mean": -1.014, "standard_error": 0.09, "cells": 125, "mean_from_the_stack_with_no_layer": -0.749}, "r2SCAN": {"vacuum_step_hafnia_less_silica_eV": 0.919, "slab_gap_eV": 3.222, "highest_filled_state_shares": {"O": 0.95, "Si": 0.0, "Hf": 0.05, "Y": 0.0, "Rb": 0.0}, "lowest_empty_state_shares": {"O": 0.67, "Si": 0.24, "Hf": 0.0, "Y": 0.06, "Rb": 0.02}, "threshold_shift_V": -2.342, "largest_force_left_eV_per_angstrom": 0.118, "dopants": {"Rb": {"effective_coordination_number": 7.53, "oxygen_bond_angstrom": 2.985, "share_of_its_oxygens_on_Si": 0.94, "share_of_its_oxygens_on_Hf": 0.11}, "Y": {"effective_coordination_number": 4.95, "oxygen_bond_angstrom": 2.247, "share_of_its_oxygens_on_Si": 0.48, "share_of_its_oxygens_on_Hf": 0.61}}, "Si_O_Si_bridges": 41, "oxygens_on_one_Si": 14, "O_O_bonds": 0}, "structure_from_the_learned_potentials": {"cell_angstrom": [10.5, 10.5, 30.0], "elements": "O O Si O O O O O O Si Si O Si Si Si O O O Si O O O Si O O O Si Si O O Si O O O Si O Si O O Si O O O O O Si O Si O Si Si O O Si Si Si O O O O O Si O O O O Si Si O O O O Hf Hf O Hf O O Hf O Hf O O Hf Hf O Hf O Hf O O O O O O Hf O O O O O Hf O Hf O O Hf Hf O O Hf O O O O O O O O O Hf O O O O Hf O O Hf Hf Hf O O Hf O Hf Hf O O O O O Hf O O O O O Y O O Y Y Y Y Rb O Y O O O Rb", "tags": "100001000111110101000100000111101001000111011101100111001001000100101010111212121111222121222211111122111121212122212122121122121111222222221122111111111111111111", "positions_angstrom": [[5.278, 4.524, 10.48], [2.27, 1.735, 8.689], [4.449, 5.534, 6.491], [8.019, 7.15, 5.499], [8.524, 3.012, 6.723], [2.453, 4.222, 10.193], [5.318, 6.712, 5.75], [0.569, 9.319, 8.939], [6.514, 10.289, 7.989], [2.889, 0.77, 9.854], [2.829, 7.073, 12.203], [5.708, 8.786, 9.936], [6.1, 8.884, 15.047], [0.943, 1.247, 12.084], [6.81, 8.898, 8.806], [6.31, 8.516, 16.628], [5.598, 1.404, 6.126], [8.315, 9.078, 9.45], [6.651, 0.181, 6.391], [6.735, 7.722, 7.697], [9.37, 0.597, 8.142], [6.888, 1.804, 12.791], [8.494, 4.187, 7.836], [1.124, 5.967, 8.614], [9.398, 8.479, 7.19], [2.342, 7.92, 7.468], [1.857, 1.486, 7.101], [9.692, 3.505, 10.558], [8.484, 10.1, 12.704], [1.906, 6.716, 10.931], [7.506, 3.348, 12.747], [7.057, 4.287, 8.536], [0.021, 4.869, 10.847], [2.818, 5.676, 6.397], [5.484, 4.293, 8.881], [5.052, 6.882, 18.347], [4.62, 2.615, 6.624], [8.17, 0.663, 5.954], [8.886, 5.684, 7.42], [5.451, 8.474, 11.501], [0.629, 0.07, 13.164], [3.884, 5.706, 12.372], [1.88, 10.378, 6.869], [3.893, 8.267, 11.855], [8.185, 3.583, 11.247], [1.393, 5.403, 10.111], [4.791, 5.529, 8.087], [1.935, 4.068, 17.12], [5.94, 9.822, 12.239], [1.972, 9.331, 8.103], [1.638, 6.504, 7.148], [6.187, 4.457, 12.797], [1.877, 0.244, 16.258], [5.431, 5.517, 11.813], [9.27, 1.555, 6.819], [6.573, 7.714, 6.077], [10.286, 2.128, 11.214], [0.367, 1.914, 6.542], [4.869, 4.063, 5.892], [8.365, 3.782, 13.973], [4.868, 2.918, 8.225], [9.285, 6.987, 6.537], [3.149, 9.836, 9.095], [6.123, 6.944, 11.598], [9.59, 3.572, 8.864], [6.321, 9.27, 5.604], [7.072, 0.165, 13.114], [9.541, 9.507, 8.446], [4.083, 1.519, 10.616], [3.066, 2.214, 6.304], [1.736, 0.439, 10.927], [0.346, 6.641, 6.146], [4.793, 6.561, 20.279], [7.747, 7.748, 17.982], [4.102, 9.793, 18.11], [3.188, 0.835, 22.964], [4.907, 1.673, 19.059], [8.438, 9.926, 22.485], [5.065, 10.175, 19.918], [6.687, 7.521, 24.498], [0.019, 2.008, 19.312], [8.881, 1.219, 18.678], [10.1, 3.863, 19.722], [8.436, 4.963, 20.309], [10.188, 6.082, 22.975], [3.184, 4.708, 24.449], [8.441, 3.418, 24.072], [4.251, 6.25, 16.009], [4.939, 8.669, 24.069], [0.212, 6.737, 17.842], [1.439, 7.198, 22.683], [4.937, 1.953, 22.678], [4.938, 7.2, 22.681], [3.186, 9.958, 24.432], [6.635, 0.809, 20.834], [4.119, 8.029, 16.891], [1.444, 0.333, 18.991], [3.888, 8.569, 20.447], [4.44, 9.025, 15.051], [1.058, 4.76, 15.949], [10.186, 7.52, 24.498], [3.188, 6.081, 22.975], [2.304, 5.076, 18.321], [1.116, 6.163, 19.57], [9.147, 9.04, 18.669], [3.349, 0.658, 20.872], [6.687, 6.085, 22.972], [5.453, 2.956, 20.456], [10.192, 2.268, 24.492], [6.73, 7.732, 14.13], [8.438, 8.672, 24.07], [8.674, 7.001, 16.352], [8.443, 4.677, 22.492], [1.442, 1.952, 22.673], [1.434, 9.924, 22.485], [6.627, 6.081, 20.951], [6.69, 9.964, 24.441], [0.082, 8.742, 15.301], [4.944, 9.925, 22.486], [10.193, 4.71, 24.45], [2.082, 9.622, 20.546], [3.188, 2.265, 24.498], [6.742, 9.069, 19.506], [4.857, 4.537, 19.43], [4.934, 4.674, 22.493], [4.938, 3.417, 24.074], [2.172, 7.961, 16.419], [6.689, 4.711, 24.443], [0.206, 6.651, 15.829], [4.869, 4.925, 17.289], [8.351, 10.366, 20.072], [2.957, 6.07, 20.814], [8.437, 7.201, 22.681], [10.19, 0.833, 22.965], [6.688, 2.271, 24.495], [1.438, 8.668, 24.07], [6.688, 0.835, 22.967], [3.191, 7.518, 24.501], [10.188, 9.962, 24.44], [8.44, 1.952, 22.679], [10.077, 6.172, 20.859], [10.147, 0.653, 20.855], [1.441, 3.417, 24.071], [1.438, 4.673, 22.49], [7.921, 6.016, 18.76], [9.656, 6.488, 14.066], [6.692, 10.376, 14.666], [1.873, 7.588, 13.368], [3.434, 3.254, 11.729], [7.275, 3.338, 20.24], [6.513, 4.663, 16.387], [7.609, 5.79, 14.865], [3.094, 1.275, 17.67], [2.207, 9.49, 14.614], [0.659, 9.174, 17.588], [6.829, 1.407, 10.034], [1.208, 2.699, 17.725], [9.858, 8.526, 13.312], [1.402, 8.142, 19.481], [3.439, 3.438, 16.743], [1.875, 2.362, 12.792], [10.123, 2.105, 15.287]]}, "structure_after_r2SCAN": {"cell_angstrom": [10.5, 10.5, 30.0], "elements": "O O Si O O O O O O Si Si O Si Si Si O O O Si O O O Si O O O Si Si O O Si O O O Si O Si O O Si O O O O O Si O Si O Si Si O O Si Si Si O O O O O Si O O O O Si Si O O O O Hf Hf O Hf O O Hf O Hf O O Hf Hf O Hf O Hf O O O O O O Hf O O O O O Hf O Hf O O Hf Hf O O Hf O O O O O O O O O Hf O O O O Hf O O Hf Hf Hf O O Hf O Hf Hf O O O O O Hf O O O O O Y O O Y Y Y Y Rb O Y O O O Rb", "tags": "100001000111110101000100000111101001000111011101100111001001000100101010111212121111222121222211111122111121212122212122121122121111222222221122111111111111111111", "positions_angstrom": [[5.319, 4.592, 10.464], [2.27, 1.735, 8.689], [4.449, 5.534, 6.491], [8.019, 7.15, 5.499], [8.524, 3.012, 6.723], [2.563, 4.289, 10.195], [5.318, 6.712, 5.75], [0.569, 9.319, 8.939], [6.514, 10.289, 7.989], [2.882, 0.772, 9.871], [2.896, 7.185, 12.21], [5.737, 8.772, 9.949], [6.472, 9.153, 15.067], [0.964, 1.292, 12.109], [6.81, 8.898, 8.806], [6.768, 8.941, 16.652], [5.598, 1.404, 6.126], [8.316, 9.071, 9.43], [6.651, 0.181, 6.391], [6.735, 7.722, 7.697], [9.37, 0.597, 8.142], [7.071, 1.874, 12.672], [8.494, 4.187, 7.836], [1.124, 5.967, 8.614], [9.398, 8.479, 7.19], [2.342, 7.92, 7.468], [1.857, 1.486, 7.101], [9.743, 3.558, 10.56], [8.663, 10.13, 12.423], [1.981, 6.782, 10.931], [7.577, 3.451, 12.736], [7.057, 4.287, 8.536], [0.11, 4.899, 10.826], [2.818, 5.676, 6.397], [5.484, 4.293, 8.881], [5.667, 7.371, 18.473], [4.62, 2.615, 6.624], [8.17, 0.663, 5.954], [8.886, 5.684, 7.42], [5.556, 8.529, 11.543], [0.696, 0.19, 13.262], [3.934, 5.794, 12.366], [1.88, 10.378, 6.869], [3.992, 8.351, 11.862], [8.246, 3.726, 11.235], [1.483, 5.454, 10.123], [4.791, 5.529, 8.087], [2.193, 4.43, 17.277], [6.086, 9.89, 12.227], [1.972, 9.331, 8.103], [1.638, 6.504, 7.148], [6.172, 4.441, 12.761], [2.169, 0.676, 16.173], [5.475, 5.568, 11.82], [9.27, 1.555, 6.819], [6.573, 7.714, 6.077], [10.305, 2.181, 11.232], [0.367, 1.914, 6.542], [4.869, 4.063, 5.892], [8.398, 3.948, 13.965], [4.868, 2.918, 8.225], [9.285, 6.987, 6.537], [3.149, 9.836, 9.095], [6.207, 6.988, 11.677], [9.59, 3.572, 8.864], [6.321, 9.27, 5.604], [7.32, 0.243, 12.972], [9.541, 9.507, 8.446], [4.081, 1.533, 10.616], [3.066, 2.214, 6.304], [1.715, 0.457, 10.932], [0.346, 6.641, 6.146], [5.22, 7.149, 20.426], [7.916, 8.019, 18.221], [4.642, 10.34, 18.14], [3.58, 1.271, 23.09], [5.14, 2.231, 19.248], [8.829, 10.362, 22.611], [5.414, 10.714, 20.032], [7.078, 7.958, 24.624], [0.324, 2.279, 19.393], [9.188, 1.454, 18.829], [10.345, 4.056, 19.931], [8.811, 5.266, 20.477], [10.579, 6.518, 23.101], [3.575, 5.144, 24.575], [8.832, 3.854, 24.197], [4.663, 6.688, 16.208], [5.33, 9.105, 24.195], [0.61, 7.164, 17.958], [1.83, 7.634, 22.809], [5.328, 2.389, 22.804], [5.33, 7.637, 22.806], [3.577, 10.395, 24.558], [7.048, 1.151, 20.947], [4.634, 8.527, 17.062], [1.83, 0.695, 18.99], [4.214, 9.087, 20.473], [4.826, 9.334, 15.094], [1.259, 5.062, 16.118], [10.578, 7.957, 24.624], [3.579, 6.518, 23.101], [2.576, 5.426, 18.481], [1.545, 6.624, 19.77], [9.394, 9.267, 18.807], [3.689, 1.109, 21.004], [7.078, 6.521, 23.098], [5.644, 3.529, 20.654], [10.583, 2.704, 24.618], [7.067, 7.96, 14.176], [8.829, 9.108, 24.196], [8.761, 7.072, 16.53], [8.834, 5.113, 22.618], [1.833, 2.388, 22.799], [1.825, 10.36, 22.611], [7.018, 6.57, 21.076], [7.082, 10.4, 24.567], [0.387, 8.819, 15.482], [5.335, 10.361, 22.612], [10.584, 5.146, 24.575], [2.369, 10.136, 20.654], [3.579, 2.701, 24.624], [7.02, 9.395, 19.704], [5.177, 5.11, 19.576], [5.325, 5.11, 22.618], [5.329, 3.854, 24.199], [2.709, 8.58, 16.724], [7.08, 5.147, 24.569], [0.18, 6.826, 16.033], [5.148, 5.291, 17.456], [8.694, 10.61, 20.25], [3.367, 6.582, 20.921], [8.828, 7.637, 22.807], [10.581, 1.269, 23.091], [7.079, 2.707, 24.62], [1.83, 9.104, 24.196], [7.079, 1.272, 23.092], [3.582, 7.954, 24.627], [10.579, 10.398, 24.566], [8.831, 2.388, 22.804], [10.479, 6.504, 20.966], [10.611, 0.92, 20.947], [1.832, 3.853, 24.197], [1.83, 5.109, 22.616], [8.36, 6.295, 18.912], [9.761, 6.652, 14.18], [7.122, 10.578, 14.567], [1.989, 7.752, 13.38], [3.517, 3.29, 11.758], [7.481, 3.771, 20.532], [6.721, 4.821, 16.532], [7.708, 5.955, 14.971], [3.418, 1.649, 17.647], [2.49, 9.629, 14.803], [0.941, 9.447, 17.735], [6.91, 1.477, 9.996], [1.505, 3.044, 17.839], [10.004, 8.676, 13.468], [1.685, 8.589, 19.691], [3.697, 3.862, 16.827], [1.919, 2.442, 12.737], [10.511, 2.493, 15.287]]}, "run_times": ["melt and quench of 2 cells with the learned potential PET-MAD, 64 runs (162 atoms): 2,376 to 4,956 s each on 4 vCPUs (AMD EPYC, Intel Xeon).", "r²SCAN relaxation, 126 runs (162 atoms): 130 to 880 s each on 16 vCPUs (AMD EPYC, Intel Xeon).", "HSE06 single point, 4 runs (162 atoms): 788 to 1,684 s each on 16 vCPUs (Intel Xeon)."]}